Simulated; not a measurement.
{"formula": "AlCrTe4", "space_group": "P2/m", "property": "magnetic moments under pressure", "method": {"name": "r²SCAN+rVV10, from cells of slightly less and more volume with the shape and atoms relaxed, at 0 K", "program": "dft", "known_error": "In our tests of r²SCAN on three strongly magnetic metals, the net moment's fall with pressure was within 12% of the measured one in two of them, but three times too small in YFe₂, and in 29 crystals whose d ln m/d ln V was 1 or more, another meta-GGA found no magnetic order in half, and typically differed by a factor of two in the rest."}, "notes": ["The values leave out spin–orbit coupling.", "The remaining notes are on the crystal's structure and ground state.", "r²SCAN+rVV10 can give a metal moments that are too large, or that the real one lacks, and can choose the wrong order."], "caution": "Some of these results are doubtful; see the notes after them.", "values": {"log_moment_slope_with_log_volume": null, "hydrostatic_bulk_modulus_GPa": null}, "structure": {"cell": {"a": 6.608, "b": 3.807, "c": 6.874, "beta": 109.87}, "sites": [["Al", "1a", 0, 0, 0], ["Cr", "1f", 0, 0.5, 0.5], ["Te", "2m", 0.2474, 0, 0.748], ["Te", "2n", 0.2552, 0.5, 0.2666]], "relaxed_in": "r²SCAN+rVV10", "starting_structure": "a calculated one from the Alexandria database"}, "ground_state": {"method": "r²SCAN+rVV10", "program": "dft", "energy_above_hull_meV_per_atom": 106, "magnetic_order": "antiferromagnetic"}, "notes_on_the_results": {"notes": ["Under pressure the cell has a strain that costs next to nothing, so no slope is given.", "Its elastic constants didn't settle whether the structure is mechanically stable, and these results are for it with its symmetry kept.", "The remaining notes are on the crystal's structure and ground state.", "Started from a learned potential's guess instead, DFT relaxes the crystal into another form, with space group P2/m and 27.56 Å³ per atom, which is 14 meV per atom lower, and which the energy above the hull doesn't count."]}, "run_times": {"this_property": ["r²SCAN+rVV10 relaxation in a fixed cell, 5 runs (12 atoms, 280 k-points, spin-polarised): from 37 s (3 steps) to 2.7 min (4 steps) on 16 vCPUs, summing to 6.8 min."]}}